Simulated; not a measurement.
{"formula": "Na4TiO4", "space_group": "P-1", "property": "band gap", "method": {"name": "HSE06, without phonons or spin–orbit coupling, but for the values that name the coupling", "program": "dft"}, "notes": ["HSE06's band edges were sought on its k-mesh, at points where the ground state's bands lie at or near their edges, and where its own levels pointed to a narrower gap. So a place that symmetry doesn't fix is usually taken from those bands, and is only rough.", "Coordinates of k are in the reciprocal axes of the conventional cell."], "caution": "The crystal's structure or ground state is in some doubt; see the notes after the results.", "structure": {"cell": {"a": 5.728, "b": 5.74, "c": 8.65, "alpha": 81.75, "beta": 71.49, "gamma": 68.33}, "sites": [["Na", "2i", 0.0207, 0.266, 0.4351], ["Na", "2i", 0.1098, 0.7266, 0.1845], ["Na", "2i", 0.2583, 0.2424, 0.0114], ["Na", "2i", 0.4444, 0.2428, 0.6013], ["Ti", "2i", 0.342, 0.72, 0.7579], ["O", "2i", 0.1358, 0.5259, 0.8046], ["O", "2i", 0.2055, 0.9759, 0.6232], ["O", "2i", 0.3336, 0.4719, 0.3643], ["O", "2i", 0.3501, 0.842, 0.9374]], "relaxed_in": "r²SCAN", "starting_structure": "a calculated one from the Materials Project"}, "values": {"band_gap_eV": 4.95, "gap_type": "indirect", "valence_top_at": "near k = (−0.19, 0.41, 0.41)", "conduction_bottom_at": "Γ", "least_direct_gap_eV": 5.01, "least_direct_gap_at": "Γ", "band_gap_with_spin_orbit_eV": 4.95}, "ground_state": {"method": "r²SCAN", "program": "dft", "energy_above_hull_meV_per_atom": 0, "band_gap_eV": 3.98, "magnetic_order": "none"}, "notes_on_the_results": {"notes": ["Spin–orbit coupling doesn't change the gap in r²SCAN on this structure, and so is taken not to change HSE06's.", "The remaining notes are on the crystal's structure and ground state.", "Learned potentials relaxed some other structures of this formula and put them higher, and DFT didn't calculate them, so one may still be lower."], "on_the_method": {"known_error": "In our tests on 35 oxides of early transition metals to which it gave over 4 eV, HSE06's gap was always wider than the measured one, mostly an edge of absorption, by 1.0 eV on average."}}, "run_times": {"this_property": ["HSE06 single point with band energies (18 atoms, 24 k-points, bands at 6 k-points): 25 s on 16 vCPUs (AMD EPYC).", "r²SCAN+SOC single point with band energies (18 atoms, 40 k-points, with a search for the band edges over many further k-points): 15 s on 16 vCPUs (AMD EPYC).", "Together these used 11 vCPU-minutes.", "Of these, the runs added for a study of the band edges with spin–orbit coupling (methods run: r²SCAN+SOC) used 4.0 vCPU-minutes.", "A calculation may also rest on runs that weren't added for it."]}}